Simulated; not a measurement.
{"formula": "LaAu4Al", "space_group": "Cmmm", "property": "optical response and colour of a metal", "method": {"name": "r²SCAN", "program": "dft", "known_error": "In our tests on 21 metals, its reflectance near 633 nm missed the measured one by 4 percentage points in the median, but by 19 to 28 in copper, TiN and AuAl₂, and in an earlier test by 38 in VN."}, "notes": ["The spectrum is that of independent particles, without local fields or spin–orbit coupling. The free electrons' damping isn't calculated, but taken as 0.1 eV. The transitions between bands are smeared by 0.1 eV, and their lifetimes, which would smooth peaks and dips, are left out.", "A reflectance is a flat surface's at normal incidence, and the colour is that of its mirror reflection in daylight. They and ε are means over polarisations. The film is free-standing and has that mean ε, and the sunlight is AM1.5G. The sphere is far smaller than the wavelength, and a value for a range is a mean over photon energy. The dip is the lowest clear local minimum from 390 to 750 nm, and its place is only rough.", "r²SCAN puts the filled d bands of Au too high, so any transitions from them begin too low, in a true metal by some tenths of an eV. r²SCAN misplaces the f levels of La, so the transitions from or to them are unreliable.", "The lowest plasmon is taken as the first energy at which ε₁ rises through zero with an ε₂ under 2, or under 5 if that zero is sharp. The strongest peak of energy loss can lie far higher. Over 8 eV ε₁ often grazes zero, so the plasmon can be many eV wide, and another zero could have counted. Its energy hasn't been tested against measurement."], "structure": {"cell": {"a": 5.902, "b": 9.142, "c": 4.543}, "sites": [["La", "2a", 0, 0, 0], ["Au", "4f", 0.25, 0.25, 0.5], ["Au", "4i", 0, 0.3451, 0], ["Al", "2c", 0.5, 0, 0.5]], "relaxed_in": "r²SCAN", "starting_structure": "a guess, made by putting other elements into another crystal's structure, and relaxing or resizing it with learned potentials"}, "values": {"unscreened_plasma_energy_of_free_electrons_eV": 5.62, "least_unscreened_plasma_energy_over_polarisations_eV": 4.83, "polarisation_of_plasmon_and_onset": "along c", "lowest_plasmon_eV": 10.8, "interband_onset_eV": null, "reflectance_percent": {"450 nm": 37, "550 nm": 60, "633 nm": 68, "650 nm": 69}, "permittivity_at_633_nm": {"ε1": -9.6, "ε2": 11}, "dip_in_reflectance": {"wavelength_nm": 410, "reflectance_percent": 33}, "interband_ε2": {"0.5 eV": 87, "0.75 eV": 47, "1 eV": 27, "1.25 eV": 20, "1.5 eV": 16, "2 eV": 9.7, "3 eV": 7.3, "5 eV": 7.3}, "plasmonic_quality_−ε1/ε2_at_633_nm": 0.91, "colour_CIELAB": {"L*": 81, "a*": -1, "b*": 22, "C*": 22}, "sunlight_absorbed_by_an_opaque_piece_percent": 33, "daylight_through_a_10_nm_film_percent": 43, "width_of_hyperbolic_range_eV": 0.0, "absorption_of_a_small_sphere_in_water_um2_per_um3": {"400 to 700 nm": 29, "700 to 1350 nm": 4.3}, "mean_interband_ε2_from_800_to_2500_nm": 35}, "ground_state": {"method": "r²SCAN", "program": "dft", "energy_above_hull_meV_per_atom": 34, "magnetic_order": "none"}, "notes_on_the_results": {"notes": ["The free electrons' plasma energy is 5.62 eV (4.8 along a, 5.7 along b and 6.2 along c). The plasmon is given for light polarised along c, where the crystal conducts best. That polarisation's ε₁ first rises through zero at 2.90 eV, but with an ε₂ of 5.6 that is too damped to count as a plasmon. The lowest zero that is sharp, or has little loss, is the plasmon at 10.80 eV.", "Up to 8 eV, the mean ε₂ of the transitions between bands has a local peak of 9.3 at 4.4 eV. For light polarised along c, the ε₂ of the transitions between bands is already over 1 at 0.3 eV, the lowest energy that is looked at, so no onset is given. A clear window, in which it stays under 1 just above the plasmon, is looked for only where the plasmon lies under 5 eV.", "At 633 nm, depending on the polarisation, it reflects 64% along a, 66% along b and 73% along c, a contrast of 9 points.", "Between 0.5 and 5 eV, a small sphere of it in water absorbs with its most prominent peak at 2.60 eV, where its cross-section for each volume is 44 μm² per μm³ and ε is −3.4 + 5.0i for the polarisation that absorbs most. By 5 eV that cross-section has risen further, to 68. The sphere's plasmon needs ε₁ near −3.5 and a small ε₂.", "From 3.38 eV to 5.22 eV, ε₁ is negative for one polarisation and positive for another, and that is the widest of several such stretches. But to count as hyperbolic it has to be larger in size than ε₂ in both, and no such range is 0.05 eV wide. Within that stretch it comes nearest at 3.84 eV, where ε is −1.8 + 9.0i along a, 3.2 + 9.1i along b and 0.44 + 7.5i along c."]}, "run_times": {"this_property": ["r²SCAN single point with independent-particle optics (6 atoms, 480 k-points, 240-point k-mesh for the optics, 94 bands, k·p interpolation between the k-points): 72 s on 4 vCPUs (AMD EPYC)."]}}